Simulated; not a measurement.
{"formula": "AgBO2", "space_group": "Cc", "property": "point defect", "of": {"defect": "Ge on B's site"}, "method": {"name": "HSE06 supercell at one k-point, with the atoms held where r²SCAN left them after a search in PBEsol, and corrected for its size", "program": "VASP 6.6.1, with our DFT code for the band gap and the permittivities, and pydefect 0.10.1 for the correction", "known_error": "Twenty donors' levels were 0.13 eV from measured ones on average, but the eight deeper than 0.1 eV were 0.3 off and the worst 1.2; it binds localised holes less deeply than our study in r²SCAN, by up to 2 eV in the widest gaps."}, "notes": ["Charges from +1 to −1 were calculated, in a supercell of 72 atoms whose images lie 10.4 Å apart. There, at one mean-value k-point, away from Γ, VASP relaxed ten defect structures with PBEsol, and then, with r²SCAN, the best at each charge that the defect held. A relaxation stops, often at its first step in the second functional, once it is predicted to gain under 4 meV more in the first or 8 meV in the second, and that gain is counted. One that runs out of steps may have up to 50 meV left. The size correction (after Kumagai and Oba) uses a static permittivity of 4.4 to 7.5 by axis.", "Only the nearest neighbours are listed, so longer bonds may be left out.", "The remaining notes are on the crystal's structure and ground state.", "r²SCAN puts Cu's and Ag's filled d levels too high, so such a compound's gap is typically 0.8 to 1.5 eV too narrow, and can close."], "caution": "Some of these results are doubtful; see the notes after them.", "structure": {"cell": {"a": 4.263, "b": 12.31, "c": 4.413, "beta": 99.51}, "sites": [["Ag", "4a", 0, 0.2405, 0], ["B", "4a", 0.1445, 0.0493, 0.6115], ["O", "4a", 0.0832, 0.0366, 0.2938], ["O", "4a", 0.2612, 0.1445, 0.7315]], "relaxed_in": "r²SCAN", "starting_structure": "a calculated one from the Open Quantum Materials Database"}, "values": {"host_band_gap_eV": 2.77, "stable_charges": [0, -1], "further_charges_may_be_stable": true, "transition_levels": [{"charges": "0/-1", "above_valence_band_eV": 0.9, "below_conduction_band_eV": 1.87}]}, "ground_state": {"method": "r²SCAN", "program": "our DFT code", "energy_above_hull_meV_per_atom": 63, "magnetic_order": "none"}, "notes_on_the_results": {"notes": ["VASP then ran HSE06 on three of the defect's structures and on the perfect cell, with the atoms held. Those are the states that were stable in r²SCAN or might become so, and the hybrid hasn't tested any other charge. The valence-band top is the perfect cell's highest level, moved by r²SCAN's step from its k-point to the true top, and the gap of 2.8 eV is HSE06's by our DFT code.", "As the Fermi level rises through the gap, the defect's charge goes from 0 to −1. (0/−1) lies 0.90 eV above the valence-band top and 1.87 eV below the conduction-band bottom. No positive state was found to be stable in the gap (but no starting structure put a second hole into the first one's distortion).", "Counting from the valence-band top, the study from r²SCAN's energies, in the same gap, has (0/−1) at 1.15 eV. That study's energy at a charge of 0 isn't plain r²SCAN's, whose self-interaction tends to spread a carrier. The trapped hole's energy is taken from its orbital, as calculated in the same structure without that carrier.", "At a charge of 0, with one unpaired electron and 62% of the atoms' spin on one Ge, one O and one Ag, it has 3 O at 1.81 Å, where B had 3 O at 1.35 to 1.39 Å, and lies 1.0 Å off the site. At a charge of −1, it has 3 O at 1.83 to 1.85 Å, where B had 3 O at 1.35 to 1.39 Å, and lies 1.0 Å off the site, and one O atom has moved 0.9 Å away from the defect's site.", "At a charge of 0, HSE06 leaves a force of 0.8 eV/Å, net of any in the perfect cell, on an atom, so that state might gain up to some tenths of an eV by relaxing. With self-interaction taken out, the study in r²SCAN traps a hole 1.15 eV from the valence-band top, at a charge of 0. Methods can differ by half an eV or more on such a carrier, even on one structure.", "HSE06 often makes so wide a gap too narrow, by a few tenths of an eV or, in the widest, by over 2 eV, so levels may lie further from one edge or both than is given, and one just inside the true gap may be missed.", "The remaining notes are on the crystal's structure and ground state.", "Another structure of this formula, one from the Materials Project in space group Pbcn, lies 63 meV per atom below the crystal."]}, "run_times": {"this_property": ["Our DFT code, r²SCAN single point (8 atoms, 80 k-points): 17 s on 4 vCPUs (AMD EPYC 7R43).", "Our DFT code, HSE06 single point (8 atoms, 80 k-points): 35 s on 16 vCPUs (AMD EPYC).", "Our DFT code, r²SCAN single point with band energies (8 atoms, 240 k-points, bands at 4 k-points): 17 s on 4 vCPUs (AMD EPYC).", "Our DFT code, r²SCAN DFPT Γ-point phonons, permittivity and Born charges with their ground state (8 atoms, 135 k-points, further k-points of its own for the field's response): 34 s on 16 vCPUs (AMD EPYC).", "pydefect, finite-size charge corrections, 15 runs: 2 to 5 s each on 4 vCPUs, summing to 36 s.", "Its runs, timed or not, include those on the perfect crystal, and the semilocal search for the defect's structures."]}}